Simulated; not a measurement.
{"formula": "CaNb2O6", "space_group": "Pbcn", "property": "the electronic and static permittivities, Born charges and optical vibrations at Γ", "method": {"name": "the dielectric response, starting from the crystal as relaxed in r²SCAN", "program": "our DFT code", "run_in": "r²SCAN", "as_run": ["Our DFT code calculated the response to a field and the vibrations at Γ by perturbation theory in r²SCAN, for the relaxed crystal."], "by_quantity": ["birefringence: r²SCAN, of the electrons alone, at long wavelengths; in size", "refractive index: r²SCAN, of the electrons alone, at long wavelengths"], "in_general": "Perturbation theory gives the electronic permittivity and, except in most magnets, the Born charges. Where it can't take the ground state's functional, another stands in. Harmonic vibrations give the ions' part. Against measurements, r²SCAN's electronic permittivity was typically 5% off (HSE06's 2%), at worst 31% high or 66% low, and the top frequency 3%. Across 120 crystals, r²SCAN's static permittivity was typically 4% off below 20, and 21% above. Our DFT code gives the electrons' response and force constants. A repeat uses VASP. Our own scripts take slopes where runs give only forces or Berry phases, impose symmetry and sum rules, find the modes, and apply Gonze and Lee's formulas."}, "notes": ["Our DFT code calculated the response to a field and the vibrations at Γ by perturbation theory in r²SCAN, for the relaxed crystal."], "values": {"electronic_permittivity": 4.37, "static_permittivity": 19.1, "refractive_index": 2.091, "birefringence": 0.122, "lowest_optical_vibration_at_Γ_in_cm⁻¹": 59, "highest_vibration_at_Γ_without_the_longitudinal_shift_in_cm⁻¹": 907, "highest_vibration_at_Γ_with_the_longitudinal_shift_in_cm⁻¹": 907}, "structure": {"cell": {"a": 15.001, "b": 5.784, "c": 5.218}, "sites": [["Ca", "4c", 0, 0.2221, 0.25], ["Nb", "8d", 0.1651, 0.3138, 0.7009], ["O", "8d", 0.0884, 0.0986, 0.5954], ["O", "8d", 0.0997, 0.4304, 0.9916], ["O", "8d", 0.243, 0.3599, 0.3766]], "relaxed_in": "r²SCAN", "starting_structure": "a measured one from the Crystallography Open Database"}, "notes_on_the_results": {"notes": ["Electronic permittivity ε∞, with the ions held: 4.19 along a, 4.22 along b and 4.70 along c, with a mean of 4.37. Well below the gap and above the vibrations, the mean gives a refractive index of 2.091, and the birefringence is 0.122.", "Born charges in e, as means over directions: Ca +2.91 (principal values +2.48, +2.50 and +3.74), Nb +5.66 (principal values +4.56, +5.78 and +6.66), O1 −2.09 (principal values −3.72, −1.46 and −1.09), O2 −2.53 (principal values −4.15, −2.14 and −1.31), O3 −2.50 (principal values −4.48, −2.18 and −0.83).", "Static permittivity, with the ions free and the cell held: 17.7 along a, 16.3 along b and 23.2 along c, with a mean of 19.1. Of the 14.7 that the ions add to the mean, 2.08 comes from the vibration at 252 cm⁻¹ (kinetic energy 59% O and 36% Ca), 2.07 from that at 244 cm⁻¹ (49% O and 45% Nb) and 1.46 from that at 129 cm⁻¹ (54% O and 40% Ca). The lowest vibration that adds 0.1 or more is at 108 cm⁻¹ (47% O, 35% Nb and 18% Ca), and adds 0.54. The polar vibrations' mean frequency, weighted by what each adds and taken over inverse squares, is 214 cm⁻¹.", "Optical vibrations at Γ, without the longitudinal shift, run from 59 to 907 cm⁻¹, and number 105. The lowest one's kinetic energy is 65% Nb and 33% O, and the highest one's 85% O and 15% Nb. With the field that a long polar wave brings, the polar vibrations reach 906 cm⁻¹ at most, so the highest frequency is still the 907 of one that isn't polar."]}, "run_times": {"this_calculation": ["Our DFT code, r²SCAN DFPT Γ-point phonons, permittivity and Born charges with their ground state (36 atoms, 24 k-points, 96-point k-mesh for the field's response in a reduced basis): 9.7 min on 16 vCPUs (AMD EPYC)."]}}